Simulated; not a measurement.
{"formula": "Y2O3", "space_group": "P-3m1", "property": "point defect", "of": {"defect": "S on O's site", "site": ["O", "1a", 0, 0, 0]}, "method": {"name": "HSE06 supercell at one k-point, with the atoms held where r²SCAN left them after a search in PBEsol, and corrected for its size", "program": "VASP 6.6.1, with our DFT code for the band gap and the permittivities, and pydefect 0.10.1 for the correction", "known_error": "This sort of defect wasn't checked systematically, but donors' levels deeper than 0.1 eV were 0.3 eV from measured ones on average, and anion vacancies' 0.5 eV."}, "notes": ["No charge more positive than +4 was calculated, though it may reach one, so a level may be missing. An electron that might trap itself beside it wasn't sought. Only the nearest neighbours are listed, so longer bonds may be left out.", "The remaining notes are on the crystal's structure and ground state.", "The gap in r²SCAN is typically 20 to 30% too narrow, by our tests."], "caution": "Some of these results are doubtful; see the notes after them.", "values": {"host_band_gap_eV": 5.75, "stable_charges": null, "transition_levels": [{"charges": "+4/+2", "above_valence_band_eV": null, "below_conduction_band_eV": null}, {"charges": "+2/0", "above_valence_band_eV": null, "below_conduction_band_eV": null}, {"charges": "0/-2", "above_valence_band_eV": null, "below_conduction_band_eV": null}]}, "structure": {"cell": {"a": 3.656, "c": 5.847}, "sites": [["Y", "2d", "1/3", "2/3", 0.2492], ["O", "1a", 0, 0, 0], ["O", "2d", "1/3", "2/3", 0.6467]], "relaxed_in": "r²SCAN", "starting_structure": "a calculated one from the Open Quantum Materials Database"}, "ground_state": {"method": "r²SCAN", "program": "our DFT code", "energy_above_hull_meV_per_atom": 55, "magnetic_order": "none"}, "notes_on_the_results": {"notes": ["Charges from +4 to −2 were calculated, in a supercell of 70 atoms whose images lie 9.7 Å apart. There, at one mean-value k-point, away from Γ, VASP relaxed 24 defect structures with PBEsol, and then, with r²SCAN, the best at each charge that the defect held. A relaxation stops, often at its first step in the second functional, once it is predicted to gain under 4 meV more in the first or 8 meV in the second, and that gain is counted. One that runs out of steps may have up to 50 meV left. The size correction (after Kumagai and Oba) uses a static permittivity of 18.7 to 19.1 by axis. Of two sites it is on the one that is lowest at a charge of 0, by 1.91 eV in PBEsol. Its other charges were started only there, and on another site its levels may differ.", "VASP then ran HSE06 on eight of the defect's structures and on the perfect cell, with the atoms held. Those are the states that were stable in r²SCAN or might become so, and the hybrid hasn't tested any other charge. The valence-band top is the perfect cell's highest level, moved by r²SCAN's step from its k-point to the true top, and the gap of 5.7 eV is HSE06's by our DFT code.", "The study in r²SCAN has these doubts. At a charge of +4, but for the move of the valence-band top to HSE06's, holes are bound hardly more deeply than in the perfect crystal, if at all, and may lie on the host. So that charge isn't counted. At a charge of +2, but for the move of the valence-band top to HSE06's, holes are bound hardly more deeply than in the perfect crystal, if at all, and may lie on the host. So that charge isn't counted. At a charge of −2, but for the move of the conduction-band bottom to HSE06's, electrons are bound hardly more deeply than in the perfect crystal, if at all, and may lie on the host. So that charge isn't counted. The charge −1 misses being stable by 0.40 eV. But its electron is taken to move with the conduction-band bottom from r²SCAN to HSE06, which adds 0.33 eV, while those at −2 aren't, in much the same structure. So it may be stable, and its energy and levels aren't settled. Whether a charge more positive than 0 is stable isn't known, since that turns on an energy that this method can't give. Whether a charge more negative than 0 is stable isn't known, since that turns on an energy that this method can't give. The hybrid ran only on its structures, so a level beside a charge of +4, +2 and −2 isn't settled here either.", "As the Fermi level rises through the gap, the defect's charge seems to go from +4 to +2, then 0, then −2. (+4/+2) isn't settled, and came out 1.02 eV above the valence-band top and 4.72 eV below the conduction-band bottom. It takes more than one electron at once (negative U), and there the charge +3 lies 0.86 eV higher. (+2/0) isn't settled, and came out 1.06 eV above the valence-band top and 4.68 eV below the conduction-band bottom. It takes more than one electron at once (negative U), and there the charge +1 lies 0.69 eV higher. (0/−2) isn't settled, and came out 5.52 eV above the valence-band top and 0.23 eV below the conduction-band bottom. It takes more than one electron at once (negative U), and there the charge −1 lies 0.13 eV higher.", "Counting from the valence-band top, the study from r²SCAN's energies, in the same gap, has (+4/+2) at 0.89 eV; (+2/0) at 0.98 eV; (0/−2) at 5.49 eV. Not all of that study's levels are settled.", "At a charge of 0, it has 6 Y at 2.69 Å and 6 O at 3.02 Å, where O had 6 Y at 2.56 Å and 6 O at 2.95 Å. At a charge of −2, it has 6 Y at 2.68 to 2.72 Å and 6 O at 2.94 to 3.06 Å, where O had 6 Y at 2.56 Å and 6 O at 2.95 Å. At a charge of +2, it has 6 O at 1.84 to 3.00 Å and 5 Y at 2.65 to 2.76 Å, where O had 6 Y at 2.56 Å and 6 O at 2.95 Å (of which 1 Y is now 2.77 Å away), and 2 O atoms have moved 1.1 to 1.2 Å towards the defect's site. At a charge of +4, it has 6 O at 1.63 to 3.00 Å and 4 Y at 2.71 to 2.75 Å, where O had 6 Y at 2.56 Å and 6 O at 2.95 Å (of which 2 Y are now 2.80 Å away), and 2 O atoms have moved 1.3 to 1.4 Å towards the defect's site.", "That near the conduction-band bottom, and at so high a charge, (0/−2) may not lie in the gap at all, given the error of the correction for the cell's size.", "HSE06 often makes so wide a gap too narrow, by a few tenths of an eV or, in the widest, by over 2 eV, so levels may lie further from one edge or both than is given, and one just inside the true gap may be missed.", "The remaining notes are on the crystal's structure and ground state.", "The crystal lies 55 meV per atom above another structure of this formula, a measured one (COD 1513300) in space group Ia-3."]}, "run_times": {"this_property": ["Our DFT code, r²SCAN single point (5 atoms, 196 k-points): 2 s on 4 vCPUs (AMD EPYC 9R45).", "Our DFT code, HSE06 single point with band energies (5 atoms, 100 k-points, bands at 2 k-points): 12 s on 16 vCPUs (AMD EPYC).", "Our DFT code, r²SCAN single point with band energies (5 atoms, 320 k-points, bands at 4 k-points): 6 s on 4 vCPUs (AMD EPYC).", "Our DFT code, r²SCAN DFPT Γ-point phonons, permittivity and Born charges with their ground state (5 atoms, 196 k-points, further k-points of its own for the field's response): 24 s on 4 vCPUs (Intel Xeon Platinum 8175M).", "pydefect, finite-size charge corrections, 38 runs: 2 to 4 s each on 4 vCPUs, summing to 1.8 min.", "Its runs, timed or not, include those on the perfect crystal, and the semilocal search for the defect's structures."]}}